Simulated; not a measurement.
{"material": "amorphous Ta₆₄Al₁₉Hf₁₇ oxide", "family": "amorphous high-κ oxides", "design": {"base": "Ta", "second": "Al", "second_percent": 19, "third": "Hf", "third_percent": 17, "fourth": null, "fourth_percent": 0, "nitrogen": 0}, "nominal_atomic_percent": {"Al": 5.89, "Hf": 5.27, "O": 68.99, "Ta": 19.84}, "method": "One cell of this glass, which learned potentials quenched from the melt and DFT then relaxed. One cell's values scatter about the glass's. Springs kept the hot anions from pairing. So fast a quench leaves more disorder than a real glass has, and the composition may really crystallise or unmix. VASP then calculated the cells in r²SCAN+rVV10 at one k-point, without spin. A cell counts as relaxed if no force is over 0.15 eV/Å. A learned potential proposes how the ions follow a strain or a field, and directions in which it slides are pinned. That can leave one cell's modulus a fifth too high. The moduli are Voigt's averages, an upper bound. Neighbours are counted within 1.32 times the cation's usual distance to its three nearest anions, and their means are over the cations. The mean bond length averages each kind of bond's median. The formation energy is from the elements' crystals and molecules, whose runs had their own cutoff and k-meshes, with no correction. The electrons' responses are plain r²SCAN's. The spectrum is of independent electrons on a finer mesh, with the empty bands raised by HSE06's shift. Tauc's line is fitted where α is 30,000 to 200,000 per cm, and no gap is given where it ends well below the cells' lowest transitions. The index is at 633 nm, from ε∞ in a finite field, with that spectrum's dispersion.", "check_against_measurements": {"summary": "Against measurements on dense films and bulk glasses of oxides and oxynitrides, this method's mean error, and its root-mean-square error in a change, were: density 1% low and 5% (45 cases); Young's modulus 18% low and 21% (29 cases); index 1% high and 3% (34 cases); dielectric constant κ 3% low and 37% (76 cases); Tauc gap 13% low and 23% (31 cases, and 1 with no value). Over amorphous materials of all sorts, they were 1% high and 2% for 50 bond lengths, and 1% high and 13% for 53 coordination numbers. No formation energy or thermal conductivity was compared.", "properties": {"density": {"bar": "met", "least_change_taken_as_resolved": "12%"}, "Young's modulus": {"bar": "missed, with an error in a change of 21% (23% among films), against a bar of 11% and 64% for predicting no change", "least_change_taken_as_resolved": "26%"}, "refractive index": {"bar": "missed, with an error in a change of 4.1% among films, against a bar of 3.5% and 19% for predicting no change", "least_change_taken_as_resolved": "7%"}, "dielectric constant κ": {"bar": "missed, with an error in a change of 37% (45% among films), against a bar of 15% and 90% for predicting no change", "least_change_taken_as_resolved": "57%"}, "Tauc gap": {"bar": "missed, with an error in a change of 23%, against a bar of 9% and 39% for predicting no change", "least_change_taken_as_resolved": "26%"}, "mean bond length": {"bar": "missed, with an error in a change of 2.7% among films, against a bar of 2% and 22% for predicting no change", "least_change_taken_as_resolved": "4%"}, "mean coordination number": {"bar": "missed, with an error in a change of 13% (15% among films), against a bar of 10% and 69% for predicting no change", "least_change_taken_as_resolved": "17%"}}}, "atoms_in_the_cell": {"Al": 6, "Hf": 5, "O": 69, "Ta": 20}, "density_g_per_cm3": 7.266, "youngs_modulus_gpa": 111.756, "mean_coordination": 5.387, "mean_bond_length_angstrom": 1.959, "formation_energy_ev_per_atom": -3.134, "bulk_modulus_gpa": 88.123, "shear_modulus_gpa": 43.362, "failures": [], "structure_from_the_learned_potential": {"cubic_cell_side_angstrom": 11.002, "positions_angstrom": {"Al": [[2.261, 4.526, 8.652], [4.255, 2.152, 8.018], [9.558, 3.782, 10.043], [1.464, 2.402, 10.105], [5.845, 3.231, 5.924], [0.524, 5.622, 6.014]], "Hf": [[4.318, 6.466, 10.459], [2.122, 2.99, 5.964], [10.218, 0.052, 6.123], [9.198, 0.865, 9.378], [10.441, 8.053, 3.264]], "O": [[9.929, 9.329, 4.835], [8.866, 6.875, 2.902], [1.39, 4.391, 10.171], [8.444, 9.823, 6.626], [10.663, 10.711, 8.145], [6.365, 4.869, 6.232], [5.624, 10.056, 7.572], [3.887, 10.61, 4.077], [10.513, 6.949, 5.164], [4.532, 8.119, 9.304], [8.006, 2.925, 9.776], [10.934, 6.878, 10.233], [5.266, 1.882, 9.761], [6.96, 4.641, 0.927], [3.142, 1.116, 6.825], [7.546, 7.252, 5.696], [8.225, 10.965, 2.807], [9.065, 5.18, 9.07], [2.587, 6.599, 0.464], [3.998, 8.923, 1.869], [1.087, 10.645, 5.462], [10.135, 4.528, 0.533], [10.326, 10.57, 10.576], [5.553, 2.795, 4.163], [6.793, 8.591, 2.353], [5.914, 1.881, 7.207], [6.51, 0.146, 5.166], [0.142, 2.074, 6.104], [4.273, 5.401, 4.709], [3.528, 0.469, 0.773], [9.829, 7.668, 7.808], [5.537, 2.623, 1.092], [1.54, 2.325, 0.859], [1.628, 4.718, 4.833], [3.075, 6.033, 8.763], [1.239, 9.141, 3.046], [10.633, 2.422, 9.657], [1.573, 9.272, 0.202], [7.681, 2.817, 5.328], [7.519, 10.741, 8.942], [0.525, 7.024, 1.852], [4.176, 4.446, 2.219], [10.801, 1.036, 2.29], [4.773, 7.032, 6.904], [1.39, 4.547, 2.163], [1.299, 4.375, 7.227], [9.765, 9.158, 1.754], [1.884, 8.841, 8.541], [9.995, 4.643, 6.135], [5.829, 10.048, 10.817], [10.359, 3.338, 3.626], [7.594, 2.738, 2.638], [1.725, 6.856, 6.568], [4.041, 3.386, 6.596], [2.775, 6.976, 3.143], [2.125, 2.319, 3.95], [3.385, 9.12, 6.414], [2.841, 2.876, 8.898], [8.34, 0.847, 0.255], [9.178, 1.063, 4.717], [7.473, 7.922, 8.989], [8.379, 7.032, 0.239], [8.728, 1.294, 7.349], [6.511, 5.649, 3.291], [5.826, 0.314, 2.448], [5.654, 6.911, 0.737], [5.263, 8.155, 4.434], [1.833, 0.686, 9.622], [5.275, 4.773, 9.757]], "Ta": [[0.89, 2.608, 2.562], [3.014, 7.608, 7.583], [5.732, 6.43, 5.459], [9.619, 3.046, 5.311], [0.667, 5.597, 0.534], [2.156, 8.316, 1.707], [2.912, 5.228, 3.423], [0.965, 10.125, 9.576], [7.374, 1.287, 3.826], [7.068, 0.27, 7.015], [9.169, 6.929, 9.523], [9.515, 10.955, 1.45], [7.316, 6.856, 1.819], [6.006, 3.908, 2.646], [6.157, 9.213, 9.179], [5.233, 9.463, 3.13], [5.21, 0.711, 0.586], [6.327, 3.464, 10.514], [2.898, 10.661, 5.629], [9.147, 8.032, 6.098]]}}, "structure_relaxed_by_dft": {"cubic_cell_side_angstrom": 10.971, "positions_angstrom": {"Al": [[2.251, 4.515, 8.631], [4.23, 2.126, 7.987], [9.558, 3.765, 10.025], [1.472, 2.39, 10.096], [5.8, 3.219, 5.902], [0.531, 5.609, 5.996]], "Hf": [[4.306, 6.454, 10.422], [2.079, 2.961, 5.97], [10.171, 0.064, 6.1], [9.144, 0.869, 9.343], [10.431, 8.057, 3.247]], "O": [[9.918, 9.315, 4.823], [8.868, 6.844, 2.909], [1.397, 4.371, 10.157], [8.397, 9.79, 6.573], [10.612, 10.697, 8.116], [6.346, 4.84, 6.261], [5.571, 10.022, 7.556], [3.876, 10.605, 4.006], [10.524, 6.94, 5.139], [4.481, 8.115, 9.276], [8.02, 2.897, 9.737], [10.935, 6.862, 10.213], [5.248, 1.866, 9.716], [6.955, 4.621, 0.918], [3.131, 1.093, 6.81], [7.555, 7.202, 5.673], [8.205, 10.883, 2.84], [9.081, 5.149, 9.035], [2.599, 6.574, 0.5], [4.031, 8.885, 1.895], [1.062, 10.676, 5.418], [10.13, 4.481, 0.561], [10.279, 10.553, 10.547], [5.501, 2.776, 4.134], [6.802, 8.569, 2.339], [5.872, 1.856, 7.16], [6.45, 0.095, 5.115], [0.099, 2.086, 6.116], [4.278, 5.386, 4.699], [3.523, 0.444, 0.783], [9.828, 7.672, 7.801], [5.512, 2.642, 1.062], [1.565, 2.32, 0.883], [1.63, 4.688, 4.833], [3.066, 6.016, 8.746], [1.253, 9.17, 3.037], [10.62, 2.397, 9.642], [1.584, 9.247, 0.198], [7.61, 2.802, 5.312], [7.502, 10.679, 8.888], [0.544, 7.026, 1.854], [4.161, 4.481, 2.18], [10.73, 1.058, 2.261], [4.798, 7.038, 6.91], [1.382, 4.545, 2.184], [1.274, 4.356, 7.22], [9.738, 9.115, 1.713], [1.873, 8.827, 8.504], [9.948, 4.659, 6.131], [5.828, 10.01, 10.802], [10.314, 3.348, 3.634], [7.569, 2.723, 2.615], [1.74, 6.819, 6.556], [4.009, 3.375, 6.574], [2.74, 6.992, 3.2], [2.095, 2.272, 3.97], [3.339, 9.086, 6.323], [2.834, 2.867, 8.872], [8.244, 0.816, 0.253], [9.131, 1.081, 4.697], [7.444, 7.869, 8.968], [8.383, 6.975, 0.242], [8.673, 1.298, 7.312], [6.507, 5.626, 3.293], [5.843, 0.356, 2.43], [5.675, 6.895, 0.708], [5.27, 8.127, 4.436], [1.849, 0.682, 9.604], [5.288, 4.777, 9.704]], "Ta": [[0.867, 2.608, 2.573], [3.022, 7.61, 7.56], [5.743, 6.405, 5.461], [9.55, 3.06, 5.318], [0.683, 5.588, 0.554], [2.186, 8.317, 1.715], [2.902, 5.234, 3.425], [0.95, 10.104, 9.552], [7.329, 1.28, 3.8], [7.014, 0.235, 6.971], [9.166, 6.903, 9.497], [9.45, 10.918, 1.445], [7.317, 6.827, 1.826], [5.967, 3.9, 2.628], [6.137, 9.171, 9.166], [5.267, 9.46, 3.159], [5.205, 0.715, 0.572], [6.327, 3.46, 10.458], [2.876, 10.65, 5.555], [9.147, 8.002, 6.083]]}}, "run_times": ["melt and quench on the learned potential PET-MAD-S 1.6 (with VASP's single points, to correct its pressure), 6 runs (100 to 103 atoms): 7,349 to 7,965 s each on 4 vCPUs (AMD EPYC).", "r²SCAN+rVV10 relaxation in VASP, 6 runs (100 to 103 atoms): 754 to 2,781 s each on 16 vCPUs (AMD EPYC).", "r²SCAN response to a field in VASP, 4 runs (100 to 103 atoms): 1,223 to 2,346 s each on 16 vCPUs (AMD EPYC, Intel Xeon).", "r²SCAN+rVV10 force constants in VASP, 4 runs (100 to 103 atoms): 585 to 1,251 s each on 16 vCPUs (AMD EPYC, Intel Xeon).", "r²SCAN+rVV10 elastic constants in VASP, 6 runs (100 to 103 atoms): 920 to 1,562 s each on 16 vCPUs (AMD EPYC, Intel Xeon).", "HSE06 levels in VASP, 4 runs (100 to 103 atoms): 149 to 267 s each on 16 vCPUs (AMD EPYC, Intel Xeon).", "r²SCAN optical spectrum in VASP, 4 runs (100 to 103 atoms): 781 to 1,202 s each on 16 vCPUs (AMD EPYC)."]}